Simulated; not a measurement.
{"formula": "La2AuO4", "space_group": "Cmce", "property": "plasma frequency and Fermi velocity", "method": {"name": "r²SCAN", "program": "The DFT code and BoltzTraP2 26.3.1", "known_error": "In our tests on 28 metals, its plasma frequencies missed the measured ones by 13% in the median and were mostly too high, most of all in the magnets Fe and FeSn, at 1.7 and 2.6 times the measured."}, "notes": ["BoltzTraP2 interpolated the bands from 16935 irreducible k-points. The sums over the Fermi surface are at 300 K, without spin–orbit coupling. The plasma frequency is Drude's, unscreened. All electrons are taken to have one mean free path λ, which isn't calculated. Correlations that make electrons heavier are left out."], "caution": "Some of these results are doubtful; see the notes after them.", "values": {"plasma_frequency_eV": 3.21, "rms_fermi_velocity_1e5_m_per_s": 8.47, "resistivity_times_mean_free_path_1e-16_ohm_m2": 40.3, "lowest_plasma_frequency_eV": 0.04, "highest_plasma_frequency_eV": 3.95, "resistivity_times_mean_free_path_along_best_axis_1e-16_ohm_m2": 26.8, "resistivity_times_mean_free_path_along_worst_axis_1e-16_ohm_m2": null}, "structure": {"cell": {"a": 12.644, "b": 5.9, "c": 5.897}, "sites": [["La", "8d", 0.3454, 0, 0], ["Au", "4a", 0, 0, 0], ["O", "8e", 0.25, 0.2412, 0.25], ["O", "8f", 0, 0.203, 0.7032]], "relaxed_in": "r²SCAN", "starting_structure": "a calculated one from the Alexandria database"}, "ground_state": {"method": "r²SCAN", "program": "dft", "energy_above_hull_meV_per_atom": 81, "magnetic_order": "none"}, "notes_on_the_results": {"notes": ["The plasma frequency is 3.95 eV along c, 3.92 along b and 0.04 along a, with a root mean square of 3.21. On their own k-mesh, these sums have 0.087 states per eV and atom at the Fermi level.", "The resistivity times λ is 26.8 × 10⁻¹⁶ Ω m² along c, 27.0 along b and over 100000 along a, with a harmonic mean of 40.3. A product of over 999 isn't given as a value, since it is only rough, and the k-mesh's noise can make it far too low.", "These figures aren't quite converged: between the two densest k-meshes that were used, the lowest, the middle and the highest plasma frequency differ by 0.08, 0.01 and 0.03 eV.", "A plasma frequency under 0.2 eV may be mostly the k-mesh's noise."]}, "run_times": {"this_property": ["r²SCAN single point with band energies, 31 runs (14 atoms, 200 k-points): from 12 s (bands at 69 k-points) to 47 s (bands at 1,411 k-points) on 16 vCPUs (AMD EPYC), summing to 18 min.", "BoltzTraP2, band interpolation and Boltzmann transport, 5 runs (14 atoms, 2 bands): from 4 s (69 irreducible k-points) to 59 s (2,951 irreducible k-points) on 4 vCPUs (AMD EPYC), summing to 79 s.", "BoltzTraP2, band interpolation and Boltzmann transport, 2 runs (14 atoms, 2 bands): 3.7 min (7,816 irreducible k-points) and 20 min (16,935 irreducible k-points) on 32 vCPUs.", "Together these used 18 vCPU-hours."]}}